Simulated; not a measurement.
{"formula": "Ca2Sb", "space_group": "I4/mmm", "property": "point defect", "of": {"defect": "Ca vacancy", "site": ["Ca", "4c", 0, 0.5, 0]}, "method": {"name": "HSE06 supercell at one k-point, with the atoms held where r²SCAN+rVV10 left them after a search in PBEsol, and corrected for its size", "program": "VASP 6.6.1, with our DFT code for the band gap and the permittivities, and pydefect 0.10.1 for the correction", "known_error": "This sort of defect wasn't checked systematically, but donors' levels deeper than 0.1 eV were 0.3 eV from measured ones on average, and anion vacancies' 0.5 eV; those tests had no host whose gap r²SCAN closes."}, "notes": ["Each charge's spin was chosen at a k-point that splits degenerate levels, and in PBEsol unless another came close there, so a higher one may be the true one."], "caution": "Some of these results are doubtful; see the notes after them.", "structure": {"cell": {"a": 4.74, "c": 16.645}, "sites": [["Ca", "4c", 0, 0.5, 0], ["Ca", "4e", 0, 0, 0.1752], ["Sb", "4e", 0, 0, 0.3644]], "relaxed_in": "r²SCAN+rVV10", "starting_structure": "a calculated one from the Materials Project"}, "values": {"host_band_gap_eV": 0.43, "stable_charges": [0], "further_charges_may_be_stable": true, "transition_levels": []}, "ground_state": {"method": "r²SCAN+rVV10", "program": "our DFT code", "energy_above_hull_meV_per_atom": 0, "magnetic_order": "none"}, "notes_on_the_results": {"notes": ["Charges from +2 to −2 were calculated, in a supercell of 48 atoms whose images lie 9.5 Å apart. There, at one mean-value k-point, away from Γ, VASP relaxed twelve defect structures with PBEsol, and then, with r²SCAN+rVV10, the best at each charge that the defect held. A relaxation stops, often at its first step in the second functional, once it is predicted to gain under 4 meV more in the first or 8 meV in the second, and that gain is counted. One that runs out of steps may have up to 50 meV left. The size correction (after Kumagai and Oba) uses a static permittivity of 17 to 20 by axis, from our DFT code's perturbation theory with r²SCAN. That functional gives this crystal a direct gap of only 0.19 eV, so the permittivity is a rough one, from a coarse k-mesh that avoids the points of high symmetry. Of two sites it is on the one that is lowest at a charge of 0, by 1.03 eV in PBEsol. Its other charges were started only there, and on another site its levels may differ.", "VASP then ran HSE06 on two of the defect's structures and on the perfect cell, with the atoms held. Those are the states that were stable in r²SCAN or might become so, and the hybrid hasn't tested any other charge. The valence-band top is the perfect cell's highest level, moved by r²SCAN's step from its k-point to the true top, and the gap of 0.4 eV is HSE06's by our DFT code. Spin–orbit coupling is left out, and may narrow that gap by up to a few tenths of an eV.", "The defect is neutral at every Fermi level, with no level found in the gap. No positive state was found to be stable in the gap. No negative state was found to be stable in the gap (though the crossing (0/−2) lies only 0.25 eV inside the conduction band).", "Counting from the valence-band top, the study from r²SCAN+rVV10's energies, in the same gap, has no level in the gap.", "At a charge of 0, with two unpaired electrons and 41% of the atoms' spin on three Ca, its 4 nearest Sb (at first 3.27 Å away) move about 0.05 Å outwards, and its 8 nearest Ca (at first 3.35 to 3.76 Å away) move by up to 0.2 Å inwards.", "The study in r²SCAN has these doubts, which the hybrid hasn't tested. Two or more of the vacancy's holes can bond the anions around it in many ways, and the search began from few of those. In our tests on cations' vacancies a wider one lowered some states by over 1 eV, and changed the stable charges of 25 of 38, mostly by adding a positive one low in the gap. So at the charges that hold that many holes the energy may be too high, and a stable charge or a level may be missing or wrong.", "The remaining notes are on the crystal's structure and ground state.", "In r²SCAN+rVV10, a gap as narrow as this crystal's is often half the real one, or less."]}, "run_times": {"this_property": ["Our DFT code, r²SCAN single point, 2 runs (6 atoms): 4 s (75 k-points) and 7 s (243 k-points) on 4 vCPUs (AMD EPYC).", "Our DFT code, r²SCAN single point with band energies, 2 runs (6 atoms, 147 k-points): 8 s (bands at 10 k-points) and 9 s (bands at 67 k-points) on 4 vCPUs (AMD EPYC).", "Our DFT code, HSE06 single point with band energies, 2 runs (6 atoms, 72 k-points): 44 s (bands at 2 k-points) and 61 s (bands at 3 k-points) on 16 vCPUs (Intel Xeon).", "Our DFT code, r²SCAN single point with band energies (6 atoms, 147 k-points, bands at 4 k-points): 11 s on 4 vCPUs (Intel Xeon).", "Our DFT code, r²SCAN DFPT permittivity and Born charges with their ground state (6 atoms, 75 k-points): 7.8 min on 4 vCPUs (Intel Xeon).", "Our DFT code, r²SCAN DFPT Γ-point phonons with their ground state (6 atoms, 75 k-points): 21 min on 4 vCPUs (Intel Xeon).", "pydefect, finite-size charge corrections, 12 runs: 2 to 3 s each on 4 vCPUs (AMD EPYC), summing to 29 s.", "Its runs, timed or not, include those on the perfect crystal, and the semilocal search for the defect's structures."]}}